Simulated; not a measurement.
{"material": "amorphous SiO₂/largely crystalline HfO₂ with an oxide layer of 75% Dy and 25% Cs", "family": "dipole layers between amorphous silica and largely crystalline hafnia", "design": {"dopant": "Dy", "codopant": "Cs", "share": 25}, "added_cations_1e14_per_cm2": {"Cs": 1.81, "Dy": 5.44}, "method": "Learned potentials made this structure. NEP89 quenched the two films, and PET-MAD relaxed them, and then, with every mass set to 25 u, melted the middle of the stack at 5000 K, held it at 3200 K for 4.5 ps, cooled it to 1400 K in 9 ps and then to 100 K, and relaxed it. r²SCAN in our DFT code at 500 eV (PAW, Γ point, dipole correction) then relaxed it for up to 12 steps, towards 0.12 eV/Å. Atoms tagged 0 stayed where the potentials put them, and those tagged 2 moved as one body. The undoped stacks' and crystalline oxides' values were calculated beforehand in our DFT code, with the same PAW files. A threshold shift is the vacuum step of a blank, which is the same stack with a layer of HfO₂, less this stack's. The learned potential is poor for open 4f shells, so it melted Y in place of Dy, and only the DFT relaxation tells the two apart. There Dy is trivalent, with its 4f electrons held in the core, so their levels are left out of the gap.", "check_against_measurements": "This method missed its check: for six elements, differences between mean shifts were 0.32 V off, where 0.25 was allowed and predicting no change gives 0.44. That supports a large change's direction, and not its size. The other quantities are unchecked. No measured shift was compared for Cs. Measured with Dy alone, in other stacks: about −0.25 V from a 1 nm cap, of which an unknown share reached the interface (Van Elshocht et al., Journal of Vacuum Science and Technology B 27, 209, 2009).", "limits": "There is no silicon channel, gate metal or fixed charge, and the layer was put at the interface by hand. The potentials have no explicit long-range electrostatics. PET-MAD's energies favour large dipoles more than r²SCAN's do, so it probably exaggerates differences between layers. The slab's free faces can set its gap. The melt's height is fixed by an assumed volume for each oxide, which the added thickness mostly repeats.", "note": "This is one small glass. Its step scatters from glass to glass by 0.6 to 1.2 V, depending on the layer, so only the mean of many is a prediction. A state's shares are as our DFT code divides it among the atoms, and another division would give other shares.", "caution": "Some of these results are doubtful; see the notes after them.", "zero_of_the_shifts": "The blank only adds HfO₂ to HfO₂, which should shift nothing, yet its vacuum step lies 0.26 ± 0.05 V from that of the stack with no layer, for an unknown cause. So the zero of these shifts is unsure by about that much, and those from the blank were mostly more negative than the measured ones.", "threshold_shift_of_all_cells_V": {"mean": -0.76, "standard_error": 0.079, "cells": 125, "mean_from_the_stack_with_no_layer": -0.489}, "r2SCAN": {"vacuum_step_hafnia_less_silica_eV": 0.252, "slab_gap_eV": 3.516, "highest_filled_state_shares": {"O": 0.96, "Si": 0.0, "Hf": 0.04, "Cs": 0.0, "Dy": 0.0}, "lowest_empty_state_shares": {"O": 0.59, "Si": 0.39, "Hf": 0.0, "Cs": 0.02, "Dy": 0.0}, "threshold_shift_V": -2.11, "largest_force_left_eV_per_angstrom": 0.094, "dopants": {"Cs": {"effective_coordination_number": 8.01, "oxygen_bond_angstrom": 3.183, "share_of_its_oxygens_on_Si": 0.87, "share_of_its_oxygens_on_Hf": 0.13}, "Dy": {"effective_coordination_number": 5.18, "oxygen_bond_angstrom": 2.258, "share_of_its_oxygens_on_Si": 0.33, "share_of_its_oxygens_on_Hf": 0.7}}, "Si_O_Si_bridges": 43, "oxygens_on_one_Si": 9, "O_O_bonds": 0}, "structure_from_the_learned_potentials": {"cell_angstrom": [10.5, 10.5, 30.0], "elements": "O O Si O Si O O O O O Si Si O O O O O O O Si O O Si O O O O O Si O O O O Si O Si O Si O O Si O O O Si O O O Si O Si Si Si Si Si O O O O O O O O O Si Si Si Si O Si O Si Hf O O O Hf Hf O O O O O O Hf Hf O O O O O O O O O O O O O O O Hf Hf O O Hf Hf O O Hf Hf O O O Hf O O Hf Hf Hf O Hf O O O O O Hf O O Hf Hf O Hf O O O O Hf Hf O O Hf Hf Cs Dy O O Dy Cs O O Dy O O Dy O O Dy Dy O O", "tags": "000100110111100000111011001101010000010101100100101111111100111110000000112212212121222121111221222222112111122221221122112121122211211112121112111111111111111111", "positions_angstrom": [[3.497, 2.172, 6.576], [4.709, 10.22, 8.903], [0.591, 2.062, 8.938], [7.418, 2.562, 9.615], [2.102, 1.363, 6.586], [1.678, 7.81, 5.478], [0.892, 2.297, 10.485], [6.449, 9.074, 15.22], [9.574, 1.588, 8.594], [8.756, 0.622, 10.857], [6.959, 4.033, 10.084], [9.374, 5.351, 11.742], [5.822, 3.939, 11.28], [1.025, 2.388, 5.92], [9.637, 4.157, 6.669], [4.038, 8.484, 6.13], [7.383, 0.137, 8.545], [5.687, 0.768, 6.736], [4.932, 7.926, 11.123], [4.58, 5.963, 14.735], [8.813, 6.558, 12.688], [10.448, 8.305, 9.211], [4.549, 1.029, 9.923], [8.177, 4.757, 10.821], [1.365, 6.654, 7.858], [8.922, 6.267, 8.289], [8.233, 7.787, 10.467], [2.403, 7.985, 10.116], [2.509, 8.99, 6.236], [4.831, 9.964, 13.221], [2.26, 10.498, 5.711], [3.09, 0.957, 10.589], [4.19, 7.248, 8.506], [8.236, 1.189, 9.413], [9.948, 6.637, 5.943], [6.011, 10.142, 7.877], [7.526, 5.428, 6.249], [4.016, 7.985, 9.93], [5.747, 3.474, 6.65], [4.923, 2.255, 13.134], [4.978, 2.168, 7.19], [9.316, 9.143, 12.543], [10.28, 6.111, 10.574], [4.911, 2.234, 8.833], [9.001, 5.64, 6.797], [6.874, 8.316, 12.756], [5.216, 6.1, 6.611], [1.629, 1.094, 8.134], [9.66, 0.201, 12.164], [0.963, 3.523, 8.298], [5.724, 8.699, 13.821], [9.415, 7.101, 9.587], [5.653, 0.801, 12.739], [1.767, 1.353, 11.495], [8.268, 7.974, 12.109], [4.73, 7.429, 14.016], [5.83, 5.745, 15.768], [2.149, 2.151, 12.79], [6.573, 4.87, 8.703], [2.074, 9.091, 7.788], [7.071, 0.736, 13.401], [5.646, 0.884, 11.083], [9.607, 1.078, 13.515], [0.765, 0.088, 11.712], [5.682, 3.725, 12.922], [6.244, 4.941, 7.096], [4.938, 7.596, 7.138], [1.471, 7.997, 8.784], [6.199, 8.6, 7.41], [1.042, 6.544, 6.259], [1.518, 5.007, 5.976], [0.704, 3.779, 6.695], [9.809, 10.432, 20.373], [4.46, 0.056, 20.898], [6.388, 6.465, 22.707], [9.888, 3.942, 22.517], [6.541, 4.851, 19.83], [8.137, 5.35, 22.999], [8.133, 9.229, 24.453], [7.869, 0.05, 20.824], [6.388, 3.941, 22.515], [9.976, 4.145, 18.432], [2.887, 6.464, 22.708], [0.43, 6.66, 17.474], [4.637, 5.351, 22.999], [1.136, 0.102, 22.985], [8.14, 6.79, 24.519], [4.106, 2.791, 20.028], [9.886, 1.222, 22.699], [4.593, 4.804, 13.505], [8.263, 4.698, 20.742], [6.99, 3.792, 13.856], [4.82, 3.022, 16.01], [4.635, 9.23, 24.457], [4.637, 6.789, 24.522], [10.073, 8.979, 19.17], [6.384, 9.193, 22.503], [4.635, 3.976, 24.468], [9.887, 6.468, 22.697], [4.635, 1.534, 24.514], [9.887, 9.196, 22.501], [6.388, 7.94, 24.089], [9.157, 5.777, 17.481], [4.81, 5.305, 20.795], [2.887, 9.191, 22.503], [10.306, 8.731, 17.278], [10.185, 3.685, 20.381], [1.015, 5.182, 20.876], [1.568, 2.845, 20.254], [1.136, 5.35, 22.998], [9.887, 7.938, 24.084], [1.138, 3.976, 24.47], [1.136, 1.534, 24.516], [9.775, 1.73, 19.545], [2.887, 7.939, 24.09], [2.886, 1.217, 22.697], [2.89, 6.768, 19.656], [3.587, 8.415, 20.453], [9.887, 2.684, 24.097], [6.386, 2.683, 24.095], [4.854, 0.759, 18.337], [3.319, 10.023, 17.189], [8.136, 3.976, 24.471], [2.745, 9.646, 19.214], [2.885, 3.94, 22.514], [1.735, 8.817, 16.743], [6.236, 3.636, 18.216], [4.635, 0.101, 22.983], [1.132, 6.789, 24.519], [6.386, 1.217, 22.701], [6.734, 3.812, 15.978], [2.824, 1.154, 20.091], [8.136, 1.534, 24.517], [4.352, 2.763, 17.983], [4.279, 8.262, 17.11], [9.931, 0.101, 16.597], [8.693, 7.688, 16.658], [1.135, 9.229, 24.456], [2.894, 4.579, 20.238], [8.136, 0.104, 22.984], [3.196, 0.533, 15.523], [7.16, 9.775, 18.0], [6.202, 10.214, 19.632], [2.887, 2.683, 24.093], [1.997, 8.671, 13.723], [2.924, 2.464, 14.774], [10.165, 4.3, 12.601], [5.433, 8.383, 19.698], [2.629, 6.652, 17.389], [2.494, 4.839, 11.124], [3.167, 4.454, 18.217], [8.61, 4.754, 15.926], [8.053, 0.183, 15.289], [7.339, 6.124, 18.5], [0.838, 2.891, 15.557], [0.25, 2.054, 17.468], [7.993, 2.228, 15.898], [3.137, 5.847, 15.404], [6.454, 7.893, 17.216], [9.548, 3.174, 14.342], [1.202, 0.216, 20.953], [2.408, 1.523, 18.04]]}, "structure_after_r2SCAN": {"cell_angstrom": [10.5, 10.5, 30.0], "elements": "O O Si O Si O O O O O Si Si O O O O O O O Si O O Si O O O O O Si O O O O Si O Si O Si O O Si O O O Si O O O Si O Si Si Si Si Si O O O O O O O O O Si Si Si Si O Si O Si Hf O O O Hf Hf O O O O O O Hf Hf O O O O O O O O O O O O O O O Hf Hf O O Hf Hf O O Hf Hf O O O Hf O O Hf Hf Hf O Hf O O O O O Hf O O Hf Hf O Hf O O O O Hf Hf O O Hf Hf Cs Dy O O Dy Cs O O Dy O O Dy O O Dy Dy O O", "tags": "000100110111100000111011001101010000010101100100101111111100111110000000112212212121222121111221222222112111122221221122112121122211211112121112111111111111111111", "positions_angstrom": [[3.497, 2.172, 6.576], [4.709, 10.22, 8.903], [0.591, 2.062, 8.938], [7.427, 2.563, 9.571], [2.102, 1.363, 6.586], [1.678, 7.81, 5.478], [0.899, 2.298, 10.473], [6.398, 9.013, 15.119], [9.574, 1.588, 8.594], [8.753, 0.599, 10.837], [6.979, 4.026, 10.058], [9.387, 5.337, 11.72], [5.811, 3.925, 11.196], [1.025, 2.388, 5.92], [9.637, 4.157, 6.669], [4.038, 8.484, 6.13], [7.383, 0.137, 8.545], [5.687, 0.768, 6.736], [4.935, 7.813, 11.125], [4.591, 5.945, 14.592], [8.791, 6.53, 12.655], [10.448, 8.305, 9.211], [4.58, 1.023, 9.925], [8.21, 4.725, 10.789], [1.365, 6.654, 7.858], [8.922, 6.267, 8.289], [8.212, 7.761, 10.423], [2.4, 7.964, 10.116], [2.509, 8.99, 6.236], [4.822, 9.933, 13.093], [2.26, 10.498, 5.711], [3.119, 0.954, 10.579], [4.19, 7.248, 8.506], [8.236, 1.189, 9.413], [9.948, 6.637, 5.943], [6.011, 10.142, 7.877], [7.526, 5.428, 6.249], [4.01, 7.924, 9.948], [5.747, 3.474, 6.65], [4.918, 2.236, 13.031], [4.978, 2.168, 7.19], [9.373, 9.085, 12.446], [10.292, 6.122, 10.566], [4.911, 2.234, 8.833], [9.001, 5.64, 6.797], [6.884, 8.338, 12.66], [5.216, 6.1, 6.611], [1.629, 1.094, 8.134], [9.687, 0.156, 12.116], [0.963, 3.523, 8.298], [5.708, 8.676, 13.708], [9.42, 7.099, 9.58], [5.676, 0.78, 12.715], [1.78, 1.34, 11.46], [8.277, 7.95, 12.061], [4.717, 7.4, 13.859], [5.84, 5.763, 15.632], [2.144, 2.182, 12.724], [6.573, 4.87, 8.703], [2.074, 9.091, 7.788], [7.046, 0.711, 13.471], [5.71, 0.865, 11.049], [9.629, 1.038, 13.44], [0.791, 0.062, 11.633], [5.695, 3.691, 12.831], [6.244, 4.941, 7.096], [4.938, 7.596, 7.138], [1.471, 7.997, 8.784], [6.199, 8.6, 7.41], [1.042, 6.544, 6.259], [1.518, 5.007, 5.976], [0.704, 3.779, 6.695], [9.929, 10.401, 20.129], [4.627, 0.041, 20.594], [6.526, 6.464, 22.406], [10.026, 3.942, 22.217], [6.653, 4.769, 19.633], [8.276, 5.349, 22.699], [8.271, 9.228, 24.152], [7.98, 0.04, 20.512], [6.526, 3.94, 22.215], [10.047, 4.131, 18.17], [3.025, 6.464, 22.408], [0.491, 6.661, 17.218], [4.775, 5.35, 22.698], [1.274, 0.102, 22.684], [8.279, 6.789, 24.219], [4.236, 2.786, 19.787], [10.025, 1.221, 22.398], [4.624, 4.789, 13.376], [8.409, 4.722, 20.484], [7.026, 3.758, 13.715], [4.904, 3.034, 15.795], [4.773, 9.229, 24.156], [4.775, 6.789, 24.222], [10.151, 8.938, 18.934], [6.522, 9.192, 22.203], [4.774, 3.975, 24.168], [10.026, 6.467, 22.397], [4.773, 1.534, 24.213], [10.026, 9.195, 22.201], [6.526, 7.939, 23.789], [9.222, 5.78, 17.257], [4.93, 5.321, 20.515], [3.025, 9.19, 22.202], [10.371, 8.717, 17.045], [10.302, 3.686, 20.113], [1.141, 5.187, 20.577], [1.688, 2.842, 19.938], [1.274, 5.35, 22.697], [10.026, 7.937, 23.784], [1.276, 3.976, 24.169], [1.275, 1.533, 24.215], [9.873, 1.727, 19.348], [3.025, 7.938, 23.79], [3.024, 1.216, 22.397], [3.035, 6.775, 19.398], [3.764, 8.404, 20.178], [10.025, 2.683, 23.797], [6.525, 2.682, 23.795], [4.943, 0.753, 18.056], [3.396, 9.996, 16.93], [8.274, 3.975, 24.171], [2.879, 9.627, 18.971], [3.023, 3.94, 22.214], [1.797, 8.824, 16.51], [6.335, 3.583, 18.004], [4.773, 0.1, 22.683], [1.27, 6.788, 24.219], [6.525, 1.217, 22.401], [6.812, 3.835, 15.842], [2.947, 1.143, 19.84], [8.275, 1.533, 24.217], [4.438, 2.754, 17.747], [4.311, 8.218, 16.859], [9.987, 0.118, 16.468], [8.724, 7.701, 16.471], [1.274, 9.228, 24.155], [3.011, 4.578, 19.97], [8.275, 0.103, 22.684], [3.262, 0.523, 15.279], [7.234, 9.879, 17.604], [6.332, 10.247, 19.316], [3.025, 2.682, 23.793], [1.984, 8.569, 13.541], [2.948, 2.496, 14.674], [10.217, 4.295, 12.544], [5.607, 8.404, 19.323], [2.677, 6.653, 17.169], [2.495, 4.811, 11.13], [3.254, 4.445, 17.958], [8.666, 4.783, 15.699], [7.951, 0.148, 15.459], [7.398, 6.057, 18.282], [0.885, 2.893, 15.405], [0.348, 2.045, 17.309], [8.052, 2.259, 15.834], [3.127, 5.796, 15.203], [6.476, 7.832, 17.067], [9.578, 3.099, 14.242], [1.329, 0.213, 20.657], [2.525, 1.511, 17.779]]}, "notes_on_the_results": {"known_limit": "Where our DFT code holds a lanthanide's 4f shell in the core, it uses pslibrary's PAW files with an added f projector. That projector was set by agreement with VASP, so a repeat in VASP isn't wholly independent. "}, "run_times": ["melt and quench of 2 cells with the learned potential PET-MAD, 64 runs (162 atoms): 1,912 to 5,877 s each on 4 vCPUs (AMD EPYC, Intel Xeon).", "r²SCAN relaxation in our DFT code, 126 runs (162 atoms): 134 to 1,678 s each on 16 vCPUs (AMD EPYC, Intel Xeon).", "HSE06 single point in our DFT code, 4 runs (162 atoms): 499 to 772 s each on 16 vCPUs (AMD EPYC)."]}